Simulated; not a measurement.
{"formula": "CaBi2O4", "space_group": "Cm", "property": "refractive index and optical absorption", "method": {"name": "r²SCAN with spin–orbit coupling, by independent particles, with the shift that would give HSE06's gap without the coupling, and without excitons, local fields or phonons", "program": "dft", "known_error": "In our tests it missed 15 measured gaps of compounds of Tl, Pb or Bi by 0.4 eV on average, mostly too low, and eight refractive indices were 4% too high."}, "notes": ["Each transition is smeared by 0.1 eV, which limits how well an onset is placed.", "The remaining notes are on the crystal's structure and ground state.", "With spin–orbit coupling a gap in r²SCAN is usually too narrow, so it needn't be nearer the real one than the gap without."], "caution": "The crystal's structure or ground state is in some doubt; see the notes after the results.", "values": {"refractive_index_at_long_wavelengths": 2.35, "electronic_permittivity": 5.51, "refractive_index_at_589_nm": 2.54, "refractive_index_at_589_nm_by_polarisation": {"along b": 2.48, "at 42° from a": 2.54, "at 44° from c": 2.6}, "birefringence_at_long_wavelengths": 0.075, "birefringence_at_589_nm": 0.124, "abbe_number": null, "onset_of_direct_absorption_at_1_per_μm_eV": 2.56, "onset_above_band_gap_eV": 0.42, "onset_of_direct_absorption_at_10_per_μm_eV": 3.03, "direct_absorption_at_589_nm_per_μm": 0, "efficiency_of_an_ideal_solar_cell_0.5_μm_thick_by_direct_absorption_percent": 9.9}, "structure": {"cell": {"a": 12.288, "b": 6.74, "c": 17.427, "beta": 92.83}, "sites": [["Ca", "2a", 0, 0, 0], ["Ca", "2a", -0.0127, 0, 0.3707], ["Ca", "2a", 0.1755, 0, 0.8436], ["Ca", "2a", 0.3401, 0, 0.6737], ["Ca", "2a", 0.5052, 0, 0.5144], ["Ca", "2a", 0.8277, 0, 0.1608], ["Bi", "2a", 0.2984, 0, 0.2966], ["Bi", "2a", 0.3244, 0, 0.0483], ["Bi", "2a", 0.6772, 0, 0.9612], ["Bi", "2a", 0.6387, 0, 0.3462], ["Bi", "2a", 0.676, 0, 0.7183], ["Bi", "2a", 1.0113, 0, 0.6356], ["Bi", "4b", 0.0723, 0.2524, 0.1691], ["Bi", "4b", 0.2569, 0.2536, 0.5084], ["Bi", "4b", 0.4246, 0.243, 0.8371], ["O", "2a", 0.0007, 0, 0.2377], ["O", "2a", -0.002, 0, 0.7685], ["O", "2a", 0.1198, 0, 0.1031], ["O", "2a", 0.1915, 0, 0.5788], ["O", "2a", 0.3348, 0, 0.9257], ["O", "2a", 0.335, 0, 0.455], ["O", "2a", 0.5041, 0, 0.7419], ["O", "2a", 0.4627, 0, 0.2767], ["O", "2a", 0.6593, 0, 0.5942], ["O", "2a", 0.6619, 0, 0.0835], ["O", "2a", 0.8113, 0, 0.4064], ["O", "2a", 0.8673, 0, 0.9017], ["O", "4b", 0.0872, 0.2392, 0.9225], ["O", "4b", 0.0871, 0.2736, 0.4233], ["O", "4b", 0.2468, 0.2408, 0.2239], ["O", "4b", 0.2672, 0.2182, 0.7621], ["O", "4b", 0.4154, 0.256, 0.5888], ["O", "4b", 0.4202, 0.2586, 0.0796]], "relaxed_in": "r²SCAN", "starting_structure": "a calculated one from the Materials Project"}, "ground_state": {"method": "r²SCAN", "program": "dft", "energy_above_hull_meV_per_atom": 112, "magnetic_order": "none"}, "notes_on_the_results": {"notes": ["Every transition is moved up by 0.55 eV, which without the coupling would make the least direct gap 2.95 eV, as in HSE06. The coupling narrows r²SCAN's least direct gap by 0.52 eV, to 1.88 eV, which the shift makes 2.42 eV. It narrows r²SCAN's band gap by 0.60 eV, and the same change turns the 2.74 eV in HSE06 into 2.14 eV.", "Some polarisation reaches 1 per μm at 2.52 eV, and at 2.63 eV all of them do, a spread of 0.11 eV. The first polarisation lies nearly perpendicular to the bc plane and the last along b, 90° apart.", "Up to 9 eV, the mean ε₂, smoothed by 0.1 eV, has a peak of 5.9 at 6.1 eV.", "The mean index rises by 0.2328 from 656 to 486 nm, for an Abbe number of 6.6, which doesn't count, since the crystal absorbs at or near those wavelengths.", "Sunlight (AM1.5G) offers 11.7 mA/cm² above the band gap of 2.14 eV, of which a film 500 nm thick on a mirror, with no reflection at its front, absorbs 5.9 by direct transitions. With only the radiative loss of a perfect absorber with that gap, a film's efficiency would be 9.9%.", "Without the coupling, by the same functional and shift, absorption would reach 1 per μm at 3.06 eV, which is 0.32 eV above its band gap of 2.74 eV; the spread between polarisations would be 0.10 eV; the index at 589 nm would be 2.41; the Abbe number would be 12.0; a film's efficiency would be 3.8%.", "The remaining notes are on the crystal's structure and ground state.", "The crystal's relaxation moved far from the starting structure.", "The crystal lies 112 meV per atom above another structure of this formula, one from the Materials Project in space group C2/c.", "The ground state's band edges weren't searched for again with spin–orbit coupling, so its gap with that may be too wide.", "Without spin–orbit coupling, a wide gap in r²SCAN of an oxide of Bi is typically within about 10% of the measured edge of absorption."]}, "run_times": {"this_property": ["r²SCAN single point (42 atoms, 16 k-points): 6 s on 16 vCPUs (AMD EPYC).", "HSE06 single point with band energies (42 atoms, 16 k-points, bands at 5 k-points): 80 s on 32 vCPUs (Intel Xeon).", "r²SCAN+SOC single point with band energies (42 atoms, 16 k-points, with a search for the band edges over many further k-points): 89 s on 16 vCPUs (Intel Xeon).", "r²SCAN+SOC single point with independent-particle optics (42 atoms, 30 k-points, 240-point k-mesh for the optics, 732 bands): 29 min on 16 vCPUs (Intel Xeon).", "r²SCAN single point with independent-particle optics, 2 runs (42 atoms, 30 k-points, 366 bands): 2.5 min (240-point k-mesh for the optics) and 4.1 min (k·p interpolation between the k-points) on 16 vCPUs.", "Together these used 11 vCPU-hours."]}}